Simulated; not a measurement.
{"formula": "Ce4O4S3", "space_group": "Pbam", "property": "plasma frequency and Fermi velocity", "method": {"name": "r²SCAN", "program": "The DFT code and BoltzTraP2 26.3.1", "known_error": "In our tests on 28 metals, its plasma frequencies missed the measured ones by 13% in the median and were mostly too high, most of all in the magnets Fe and FeSn, at 1.7 and 2.6 times the measured."}, "notes": ["BoltzTraP2 interpolated the bands from 668 irreducible k-points. The sums over the Fermi surface are at 300 K, without spin–orbit coupling. The plasma frequency is Drude's, unscreened. All electrons are taken to have one mean free path λ, which isn't calculated. Correlations that make electrons heavier are left out.", "These are the figures of the magnetic order that is given, and can change much with that order.", "Where Ce's 4f states lie at the Fermi level, their correlation can make the real velocity and plasma frequency far lower.", "The remaining notes are on the crystal's structure and ground state.", "r²SCAN leaves the 4f electron of trivalent Ce at the Fermi level, which can make an insulator a metal. A partly filled 4f shell has several states in r²SCAN, and a calculation can end in one that is up to 0.1 eV per atom above the lowest.", "Without a U, r²SCAN can turn an insulating oxide or halide with moments into a metal.", "r²SCAN can give a metal moments that are too large, or that the real one lacks, and can choose the wrong order."], "caution": "Some of these results are doubtful; see the notes after them.", "structure": {"cell": {"a": 6.852, "b": 14.755, "c": 3.953}, "sites": [["Ce", "4g", 0.2084, 0.3418, 0], ["Ce", "4h", 0.2171, 0.5773, 0.5], ["O", "4g", 0.1188, 0.6221, 0], ["O", "4h", 0.1397, 0.4289, 0.5], ["S", "2a", 0, 0, 0], ["S", "4h", 0.0058, 0.2201, 0.5]], "relaxed_in": "r²SCAN", "starting_structure": "a measured one from the Crystallography Open Database"}, "values": {"plasma_frequency_eV": 0.41, "rms_fermi_velocity_1e5_m_per_s": 0.3, "resistivity_times_mean_free_path_1e-16_ohm_m2": 99.9, "lowest_plasma_frequency_eV": 0.14, "highest_plasma_frequency_eV": 0.52, "resistivity_times_mean_free_path_along_best_axis_1e-16_ohm_m2": 69.4, "resistivity_times_mean_free_path_along_worst_axis_1e-16_ohm_m2": 688, "spin_polarisation_of_current_percent": 50}, "ground_state": {"method": "r²SCAN", "program": "dft", "energy_above_hull_meV_per_atom": 0, "magnetic_order": "ferrimagnetic", "kind_of_order_is_decided_in_this_method": false}, "notes_on_the_results": {"notes": ["The plasma frequency is 0.52 eV along c, 0.48 along a and 0.14 along b, with a root mean square of 0.41.", "The resistivity times λ is 69.4 × 10⁻¹⁶ Ω m² along c, 70.6 along a and 688 along b, with a harmonic mean of 99.9.", "The mean plasma frequency is 0.36 eV for the majority spin and 0.21 eV for the minority spin, which add in squares. In these sums the two spins have 0.83 and 0.46 states per eV and atom, with root-mean-square velocities of 0.33 and 0.26 × 10⁵ m/s. With one relaxation time, the current's spin polarisation is 50%, in favour of the majority spin.", "A plasma frequency under 0.2 eV may be mostly the k-mesh's noise.", "The remaining notes are on the crystal's structure and ground state.", "The magnetic order is undecided, since the lowest states are too close to rank with confidence."]}, "run_times": {"this_property": ["r²SCAN single point with band energies, 8 runs (22 atoms, 288 k-points, spin-polarised): from 39 min (bands at 45 k-points) to 62 min (bands at 334 k-points) on 16 vCPUs (AMD EPYC), summing to 6.2 h.", "BoltzTraP2, band interpolation and Boltzmann transport, 4 runs (22 atoms, 28 bands): from 5 s (45 irreducible k-points) to 8 s (668 irreducible k-points) on 4 vCPUs (Intel Xeon), summing to 23 s.", "Together these used 100 vCPU-hours."]}}